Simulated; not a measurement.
{"formula": "CrNiAs2", "space_group": "Pnnm", "property": "surface energy and work function", "of": {"face": "(1 1 0)", "terminations": ["As, with 2 Cr at 0.46 Å beneath it as cut", "As, with 2 Ni at 0.29 Å beneath it as cut"]}, "method": {"name": "r²SCAN on a slab", "program": "dft", "known_error": "In our r²SCAN tests on four faces of Fe and Ni, work functions were 0.25 to 1.0 eV too low, and Fe's mean surface energy matched measurement; other magnets' are untested."}, "notes": ["The slab was started in the crystal's magnetic order, and no other was tried at the face.", "The surface stress is rough: in our test on one face of a metal, it went from 0.8 to 1.9 N/m with the mesh and the thickness.", "The moments are sizes, for each element's outermost atoms, however deep those lie. Each is within a sphere whose radius is about 0.4 of its atom's shortest bond, so a change in that bond at the face changes the value by that alone.", "The slab's two sides differ, so its energy and stress are their means, and any pair of numbers is in the order of the terminations.", "The slab is bare and stoichiometric. A learned potential (PET-OMat) chose its cut and starting positions, from which r²SCAN relaxed it, with its middle held. A reconstruction may have been missed, and no other thickness was tried.", "The remaining notes are on the crystal's structure and ground state.", "The crystal's relaxation began in space group Pmn2_1 with 8 atoms in the primitive cell, and ended within 0.03 Å of the higher symmetry of space group Pnnm.", "r²SCAN puts the magnetic metals Cr, Fe and Co too low in energy beside many of their compounds, so one that has been made can seem unstable, most of all where that element is among its competing phases.", "r²SCAN can give a metal moments that are too large, or that the real one lacks, and can choose the wrong order."], "caution": "Some of these results are doubtful; see the notes after them.", "values": {"mean_surface_energy_J_per_m2": 1.08, "work_function_eV": [4.38, 5.3], "mean_tensile_surface_stress_averaged_over_directions_N_per_m": 1.4, "outer_atoms_move_out_from_slab_middle_A": [{"As": -0.13}, {"As": 0.15}], "moment_within_spheres_of_topmost_atoms_μB": [{"Cr": 3.0}, {"Cr": 2.71}], "their_moment_within_spheres_in_the_crystal_μB": [{"Cr": 2.73}, {"Cr": 2.73}]}, "structure": {"cell": {"a": 5.305, "b": 6.39, "c": 3.655}, "sites": [["Cr", "2a", 0, 0, 0], ["Ni", "2d", 0, 0.5, 0.5], ["As", "4g", 0.2281, 0.3402, 0]], "relaxed_in": "r²SCAN", "starting_structure": "a calculated one from the Open Quantum Materials Database", "slab": {"atoms": 96, "thickness_A": 12.3, "surface_cell": {"a": 3.66, "b": 33.16, "gamma": 90.0}}}, "ground_state": {"method": "r²SCAN", "program": "dft", "energy_above_hull_meV_per_atom": 57, "magnetic_order": "antiferromagnetic"}, "notes_on_the_results": {"notes": ["Relaxing moves Ni atoms by up to 1.2 Å, so the values are of a face that has rearranged, and may no longer end as it was cut.", "The cut breaks 9.9 Cr–As (2.48 to 2.55 Å), 9.9 Ni–As (2.42 to 2.72 Å) and 6.6 Cr–Ni (2.65 to 2.66 Å) bonds per nm², for the two new faces together.", "Another cut of this face gives 1.12 J/m², as the mean of its two sides.", "The remaining notes are on the crystal's structure and ground state.", "In its magnetic order, a distortion shifts atoms by up to 0.09 Å, which is averaged out in the structure that is given."]}, "run_times": {"this_property": ["The learned potential PET-OMat, first guess at the structure, which DFT may not use (32 atoms): 24 s on 4 vCPUs (Intel Xeon).", "The learned potential PET-OMat, screening and relaxations of candidate slabs, 3 runs (at most 96 atoms): from 61 s (1 face) to 2.7 min (5 faces) on 16 vCPUs, summing to 5.5 min.", "r²SCAN relaxation in a fixed cell, 5 runs (spin-polarised, cell with vacuum): from 75 s (32 atoms, 30 k-points, 7 steps) to 12 min (96 atoms, 20 k-points, 10 steps) on 16 vCPUs (AMD EPYC), summing to 22 min.", "r²SCAN relaxation in a fixed cell (96 atoms, 20 k-points, spin-polarised, cell with vacuum, 9 steps): 13 min on 32 vCPUs (AMD EPYC).", "r²SCAN single point, 9 runs (spin-polarised): from 81 s (32 atoms, 75 k-points, cell with vacuum) to 12 min (96 atoms, 30 k-points, cell with vacuum) on 16 vCPUs (AMD EPYC), summing to 36 min.", "Together these used 24 vCPU-hours.", "These runs were for 6 cuts of its faces together."]}}